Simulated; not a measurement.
{"formula": "Y5ScAu6", "space_group": "Immm", "property": "relaxed structure and formation energy", "method": {"name": "r²SCAN", "program": "our DFT code", "known_error": "On alloys and other crystals with few anions or none in our tests, it missed measured formation enthalpies by 0.05 eV per atom and volumes by 1.5% on average. Its competing phases and elements may have used any of our builds. Put on one zero, their energies agreed within 0.13 meV per atom in nine of ten, but about one magnetic run in fifty ended in another state."}, "notes": ["A learned potential took the relaxation's first steps, and DFT finished it. No distortion of lower symmetry was looked for, except any that an order of spins or orbitals brings, so the crystal may be unstable against one.", "The values with spin–orbit coupling rest on a further run, with no atom moved. All the others leave it out. In our tests on six compounds, our DFT code and VASP differed by 0.01 eV per atom on average in the coupling's effect on the formation energy.", "The hull is built from a list of measured and predicted phases of these elements, in the same method. Most of those were relaxed by a learned potential and then loosely by DFT, which in a few left the potential's cell as it was.", "In our tests the cohesive energies of 22 transition metals missed by 0.4 eV per atom on average, and a compound carries its elements' errors in proportion.", "The states at the Fermi level are averaged over about 0.1 eV.", "A label such as Y1 counts that element's sites, in the structure's order.", "The formation energy is relative to hcp Y (ferromagnetic in r²SCAN, unlike the real metal; the moments lower that metal by about 40 meV per Y atom), hcp Sc (ferromagnetic in r²SCAN, unlike the real metal; the moments lower that metal by about 40 meV per Sc atom) and fcc Au.", "Our list of phases has no other structure of this formula, so none was compared."], "structure": {"cell": {"a": 5.016, "b": 7.115, "c": 15.065}, "sites": [["Y", "2a", 0, 0, 0], ["Y", "4i", 0, 0, 0.3304], ["Y", "4j", 0.5, 0, 0.1648], ["Sc", "2d", 0.5, 0, 0.5], ["Au", "4h", 0, 0.2297, 0.5], ["Au", "8l", 0, 0.2616, 0.1598]], "relaxed_in": "r²SCAN", "before_relaxation": {"source": "a calculated one from the Alexandria database", "space_group": "Immm", "cell": {"a": 5.067, "b": 7.1, "c": 15.256}, "sites": [["Y", "2a", 0, 0, 0], ["Y", "4i", 0, 0, 0.3315], ["Y", "4j", 0.5, 0, 0.1655], ["Sc", "2d", 0.5, 0, 0.5], ["Au", "4h", 0, 0.2338, 0.5], ["Au", "8l", 0, 0.2594, 0.1607]]}}, "values": {"formation_energy_eV_per_atom": -0.898, "energy_above_hull_meV_per_atom": 43, "cohesive_energy_eV_per_atom": 4.66, "band_gap_eV": 0.0, "states_at_fermi_level_per_eV_per_atom": 0.53, "unenhanced_sommerfeld_coefficient_mJ_per_K2_per_mol_of_atoms": 1.26, "density_g_per_cm3": 10.32, "volume_Å3_per_atom": 22.4, "magnetic_order": "none", "formation_energy_with_spin_orbit_eV_per_atom": -0.929, "band_gap_with_spin_orbit_eV": 0.0, "states_at_fermi_level_with_spin_orbit_per_eV_per_atom": 0.5, "dimensions_of_bonding": 3, "is_polar": false, "nearest_neighbours_Å": {"Sc–Au": 2.95, "Y–Au": 3.03}, "neighbours": {"Y1": "8 Au (4 at 3.04 and 4 at 3.16 Å), 4 Y at 3.53 Å and 2 Sc at 3.56 Å", "Y2": "8 Au (6 at 3.03 and 2 at 3.17 Å), 4 Y (2 at 3.54 and 2 at 3.56 Å) and 2 Sc at 3.58 Å", "Y3": "8 Au (4 at 3.12 and 4 at 3.14 Å) and 6 Y (2 at 3.53, 2 at 3.54 and 2 at 3.56 Å)", "Sc": "8 Au (4 at 2.95 and 4 at 2.99 Å) and 6 Y (2 at 3.56 and 4 at 3.58 Å)", "Au1": "2 Sc at 2.99 Å, 6 Y (2 at 3.03, 2 at 3.14 and 2 at 3.16 Å) and 5 Au (1 at 3.27 and 4 at 3.48 Å)", "Au2": "1 Sc at 2.95 Å, 7 Y at 3.03 to 3.17 Å and 3 Au (1 at 3.39 and 2 at 3.48 Å)"}, "lowest_mixture_of_other_formulas": [{"formula": "YAu", "space_group": "Cmcm", "share_of_atoms": 0.833, "formation_energy_eV_per_atom": -0.957, "structure_is_from": "the Materials Project"}, {"formula": "ScAu", "space_group": "Cmcm", "share_of_atoms": 0.167, "formation_energy_eV_per_atom": -0.86, "structure_is_by_analogy": true}], "energy_above_that_mixture_meV_per_atom": 43}, "notes_on_the_results": {"notes": ["The ScAu in the mixture lies 5 meV per atom below a measured form, which is in space group Pm-3m (COD 1510291).", "No lower state came from starting with parallel spins."]}, "run_times": {"relaxation_and_ground_state": ["The learned potential PET-MAD, first guess at the structure, which DFT may not use (12 atoms): 12 s on 4 vCPUs (AMD EPYC).", "Our DFT code, r²SCAN single point, 5 runs (12 atoms): from 11 s (135 k-points, light settings) to 24 s (135 k-points, spin-polarised, light settings) on 4 vCPUs (AMD EPYC), summing to 90 s.", "Our DFT code, r²SCAN relaxation (12 atoms, 144 k-points, 5 steps): 12 s on 16 vCPUs (AMD EPYC).", "Our DFT code, r²SCAN single point with band energies (12 atoms, 200 k-points, bands at 162 k-points): 17 s on 16 vCPUs (AMD EPYC).", "Our DFT code, r²SCAN single point with density of states (12 atoms, 72 k-points, 576-point k-mesh for the density of states): 9 s on 16 vCPUs (AMD EPYC).", "Our DFT code, r²SCAN+SOC single point with density of states (12 atoms, 72 k-points, 576-point k-mesh for the density of states): 33 s on 16 vCPUs (AMD EPYC).", "Together these used 26 vCPU-minutes."]}}